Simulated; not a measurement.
{"film": "amorphous In–Ga oxide (In:Ga = 1:5)", "defect": "one added H", "method": "Plane-wave PAW DFT in VASP 6.6.1, with the potentials In_d, Ga_d_GW, Zn, O and H, at 450 eV, in a periodic amorphous cell of about 72 metal atoms, made self-consistent at the one k-point (¼, ¼, ¼). Each run begins with a rough one in PBEsol, which in a charged cell gives a BRMIX warning, as it starts from neutral atoms. Every run is a single point at a structure that r²SCAN relaxed in our DFT code, in a cell that a learned potential had quenched. A defect's structure is a minimum from a search about one site. It needn't be the lowest there, nor its charge the stable one. The cell has one defect for about 100 O, and a uniform background cancels any charge. Its O are matched to the perfect film's by the least movement, which also names any vacant site, and a distance from the defect is from the nearest of that site and its H. r²SCAN and LAK are meta-GGAs, and HSE06 is a screened hybrid. A shift is a core electron's binding energy, as XPS sees it, less its element's mean in the perfect cell. An initial-state shift has no hole, and is that of the depth of r²SCAN's 1s level, for the metals too. A shift with the hole comes from the cost in total energy of taking an electron from one atom's O 1s, In 3d, Ga 2p or Zn 2p shell and out of the cell, while the valence electrons relax, without spin, and the atoms and the other core electrons are held. That cost less the 1s level's depth is set against its mean over eight O, or two atoms of that metal, drawn at random from the perfect cell, and the difference is added to the initial-state shift. A defect's cell is aligned with the perfect one on the levels of the half of the atoms that lie furthest from the defect. The atoms described are any hydroxyl's O, the nearest metal to any H on metal and, where electrons are trapped, the nearby metal or pair of metals whose spheres gain most s electrons in r²SCAN. Beside an H, those must also match the metals that hold the electrons in our DFT code. If that leaves no O or no metal, the most changed one is added, which is that within 4 Å whose 1s level the defect moves most, up or down. In, Ga and Zn count as bonded to O within 2.65, 2.35 and 2.5 Å, and to H within 2.45, 2.2 and 2.25, and H to O within 1.3.", "film's_making": "The film is modelled by 8 cubic, periodic and stoichiometric cells of 180 atoms, with no surface and no hydrogen of their own. A learned potential cooled each from a melt, at 10 K/ps from 1,900 to 700 K, at no pressure. r²SCAN relaxed the cells to zero pressure, though a cube keeps a shear stress of about 1 GPa, and aged them: it put a vacancy (neutral, and +2) or a proton at each O, or a hydride beside each metal atom, relaxed, undid that and relaxed again, and kept any form that was over 0.04 eV lower with no O–O or metal–metal bond. A wider search can still find lower ones. A sputtered or ALD film isn't made so, and its structure may differ.", "known_errors": "An initial-state shift can have the wrong sign beside a defect: in our first 450 or so defects, r²SCAN's hole added 0.4 to 1.0 eV at a hydroxyl, and took 0.3 to 1.0 eV from a metal with trapped electrons, 0.2 ± 0.1 from a hydride's metal and 0.1 ± 0.2 from an O beside a vacancy. Beside a charged defect that was alone, with no free carriers, the shifts would be roughly 0.2 eV higher for each positive charge and lower for each negative one, which can be 100% of them, and that isn't added. The few drawn atoms leave the zero of the shifts with a hole unsure by about 0.04 eV, or 8% of a shift of 0.5 eV. In five defects' cells, a cutoff of 600 eV or four k-points moved r²SCAN's shifts by at most 0.01 eV, or 2% of their mean size. Between gases, such shifts were within about 5% of those of PySCF with all electrons, though each metal had only two or three gases. No larger cell was tried, and no second code has repeated a film.", "lab_check": "Against hydroxyls' measured O 1s shifts in eight crystalline hydroxides and oxyhydroxides, r²SCAN's were 14% (0.16 eV) off on average, mostly too small, which passes our bar of 25%. LAK's and HSE06's were 12% off. In amorphous InGaZnO₄, ZnGa₂O₄ and ZnAl₂O₄, seven separations of O 1s from a metal's line, less the same in that metal's own oxide, were 92% (0.23 eV) off in r²SCAN, which misses that bar, though the sources themselves scatter by 0.1 to 0.3 eV. The shifts of metal–metal bonds in GaSe and InSe had the right sign and were 33% too small, but are too few for a test. No shift at a vacancy or a hydride was checked.", "series": "XPS shifts: added H atoms in amorphous In–Ga oxide (In:Ga = 1:5)", "cell": {"name": "cell 5, site 147", "atoms_with_no_defect": "In12 Ga60 O108", "side_Å": 12.96, "film's_density_g/cm³": 5.5}, "charge": "−1", "hydrogen_is": "a hydroxyl", "atoms_within_4_Å_of_the_defect_or_described_below,_by_their_numbers_in_this_cell,_xyz_in_Å": "H 180: 0.00 0.00 0.00; O 98: -0.35 -0.03 0.90; O 127: 1.29 -0.84 -1.62; O 73: -1.21 0.94 -1.73; O 149: -1.51 -1.77 -0.64; Ga 42: -0.40 1.74 1.71; In 10: -0.46 -2.15 1.50; Ga 32: -2.58 0.01 -0.83; O 72: 1.57 1.78 1.37; Ga 43: 2.35 -1.66 -0.39; Ga 18: -0.27 -1.91 -2.23; In 1: -0.09 2.77 -1.32; O 116: -1.28 2.77 0.44; O 92: 1.82 2.09 -1.38; O 93: 1.16 -2.87 0.43; Ga 62: 2.87 1.54 0.05; O 147: 3.34 -0.28 0.35; O 125: -1.48 0.92 3.09; O 89: -3.48 0.41 0.82; Ga 57: -2.80 -0.20 2.48; O 166: 0.04 -0.72 -3.72; Ga 17: -1.28 0.53 -3.54; O 76: -2.38 -1.95 2.26; Ga 63: 2.22 -0.39 -3.19; In 0: -4.35 -0.55 -2.74", "about_this_form": ["A wider search in r²SCAN has since found a lower form at this site and charge.", "Its H is bonded as at charge +1, and metals nearby trap the two further electrons. Except in Ga-rich films with no In, such forms nearly always lie over their site's form at +1 in HSE06, even with the Fermi level at the conduction edge."], "atoms": [{"line": "O 1s of atom 98", "is": "a hydroxyl's O", "neighbours_(and_how_many_O_each_metal_has)": "Ga at 1.95 Å (5 O), In at 2.20 Å (6 O); H at 0.969 Å", "from_the_defect_Å": 0.97, "in_the_perfect_film": "Ga at 1.84 Å (4 O), Ga at 1.90 Å (5 O), In at 2.17 Å (6 O)", "moved_from_there_Å": 0.23, "initial-state_shift_in_r²SCAN_eV": 0.27, "of_which_the_change_from_the_perfect_film_eV": 0.7, "shift_with_the_hole_eV": {"r²SCAN": 0.79, "LAK": 0.91, "HSE06": 0.78}}, {"line": "In 3d of atom 0", "is": "a metal with a share of the trapped electrons", "neighbours": "O at 2.16, 2.16, 2.22 and 2.35 Å; nearest metal Ga at 2.66 Å", "from_the_defect_Å": 5.17, "in_the_perfect_film": "O at 2.05, 2.13, 2.18, 2.18 and 2.19 Å; nearest metal Ga at 3.06 Å", "moved_from_there_Å": 0.38, "s_electrons_gained_in_r²SCAN": 0.14, "initial-state_shift_in_r²SCAN_eV": 0.24, "of_which_the_change_from_the_perfect_film_eV": -0.17, "shift_with_the_hole_eV": {"r²SCAN": -0.36, "LAK": -0.34, "HSE06": -0.43}}, {"line": "Ga 2p of atom 32", "is": "a metal with a share of the trapped electrons", "neighbours": "O at 1.89, 1.92 and 2.09 Å; nearest metal In at 2.66 Å", "from_the_defect_Å": 2.71, "in_the_perfect_film": "O at 1.82, 1.84, 1.89 and 1.91 Å; nearest metal Ga at 2.95 Å", "moved_from_there_Å": 0.93, "s_electrons_gained_in_r²SCAN": 0.1, "initial-state_shift_in_r²SCAN_eV": 0.26, "of_which_the_change_from_the_perfect_film_eV": 0.17, "shift_with_the_hole_eV": {"r²SCAN": -0.41, "LAK": -0.44, "HSE06": -0.44}}], "other_atoms_within_4_Å": {"columns": "the atom (and its neighbours), its distance from the defect in Å, its initial-state shift in r²SCAN, and the change in that from the perfect film, in eV", "rows": ["O 127 (Ga3) 2.23 0.18 0.11", "O 73 (InGa2) 2.31 -0.04 -0.17", "O 149 (InGa3) 2.41 0.30 -0.12", "Ga 42 (5 O) 2.47 -0.22 0.05", "In 10 (6 O) 2.66 -0.09 0.01", "O 72 (Ga3) 2.74 -0.55 0.00", "Ga 43 (4 O) 2.90 0.12 0.08", "Ga 18 (5 O) 2.95 0.12 0.16", "In 1 (5 O) 3.07 -0.08 -0.17", "O 116 (In2Ga) 3.09 -0.49 -0.23", "O 92 (InGa2) 3.10 -0.18 -0.06", "O 93 (InGa2) 3.13 0.06 -0.01", "Ga 62 (5 O) 3.26 -0.07 0.02", "O 147 (Ga3) 3.37 0.64 0.04", "O 125 (InGa2) 3.54 -0.10 0.06", "O 89 (Ga3) 3.60 0.41 0.00", "Ga 57 (4 O) 3.75 -0.08 -0.04", "O 166 (Ga4, was Ga3) 3.79 0.04 0.13", "Ga 17 (4 O) 3.81 -0.15 -0.05", "O 76 (In2Ga) 3.82 -0.48 0.06", "Ga 63 (5 O, was 4 O) 3.91 0.26 0.11"]}, "initial-state_shifts_in_r²SCAN_of_the_cell's_107_O_other_than_a_hydroxyl's": {"mean_change_from_the_perfect_film_of_the_12_within_4_Å_eV": -0.02, "greatest_eV": {"here": 0.75, "at_the_same_sites_in_the_perfect_film": 0.7}, "number_over_+0.8_eV": {"here": 0, "at_the_same_sites_in_the_perfect_film": 0}}, "rough_addition_to_the_shifts_beside_the_defect_if_it_were_alone,_with_no_background_or_free_carriers,_as_a_point_charge_in_the_film's_calculated_static_permittivity_eV": -0.23, "mean_seconds_for_one_hole_on_16_vCPUs,_with_the_last_two_starting_from_r²SCAN's_orbitals": {"the start in PBEsol": 290, "r²SCAN": 373, "LAK": 456, "HSE06": 2422}, "run_times": ["r²SCAN ground state, with core levels and field gradients, in VASP, 2 runs (180 to 181 atoms): 627 to 736 s each on 16 vCPUs (AMD EPYC).", "single points with a core hole in r²SCAN, then LAK, then HSE06, in VASP, 3 runs (181 atoms): 2,840 to 4,225 s each on 16 vCPUs (AMD EPYC, Intel Xeon).", "LAK ground state, with core levels and field gradients, in VASP (181 atoms): 1,143 s on 16 vCPUs (AMD EPYC).", "HSE06 ground state, with core levels and field gradients, in VASP (181 atoms): 2,732 s on 16 vCPUs (Intel Xeon)."]}